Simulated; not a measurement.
{"formula": "Tl2InUS4", "space_group": "P2/m", "property": "orbital make-up of the electronic states", "method": {"name": "r²SCAN+rVV10, with Löwdin's projections of the states", "program": "our DFT code", "known_error": "In our tests on 61 crystals, our DFT code and VASP agreed within 0.05 eV on a centre and 1 point on a share nine times in ten, but another choice of orbitals often changes a share by 10 to 60% of itself, and typically moves a centre by 0.1 eV, or by 0.3 for an early metal's d and 0.7 for a metal's p."}, "notes": ["Our DFT code projects the states on free atoms' orbitals, made orthogonal by Löwdin's method, and our own script averages over energy, so counts and shares are approximate.", "A shell's centre is the mean energy of the middle 80% of its filled states, over all its element's atoms, and its marks are the means around their 10% and 90% points. Its count includes its share of the bonds, so a formally empty shell has one too.", "In reality the 5f states of U are much changed by spin–orbit coupling and by correlation, which are left out, so their figures are only a rough guide.", "Densities of states are of both spins, and are converged to about 5%, except beside narrow peaks and in dips. Those at the Fermi level are averaged over about 0.1 eV, so beside a steep edge they take in its tail.", "The rest of the states lies in shells that aren't named, such as most elements' outer s, or in no orbital, as between the atoms. Most metals' empty p shells aren't projected on, so their neighbours' counts and shares take in part of that weight.", "The d shell of U is wide enough to take in part of the neighbours' states, so its weight in the filled states and at the Fermi level can be too high.", "These states are calculated without spin–orbit coupling, which would split In 5p and Tl 6p.", "The remaining notes are on the crystal's structure and ground state.", "A partly filled 5f shell has several states in r²SCAN, and a calculation can end in one that is up to 0.1 eV per atom above the lowest, with another gap and another ranking of the magnetic orders.", "The ground state's moments on uranium are the spins alone, without the orbital moments that spin–orbit coupling brings. The real moments on uranium, and their order, may be quite different, or they may vanish.", "r²SCAN puts the filled 5f levels of uranium too high and the empty ones too low, which can close a gap, and then makes its magnetic order unreliable.", "r²SCAN+rVV10 can give a metal moments that are too large, or that the real one lacks, and can choose the wrong order."], "caution": "The crystal's structure or ground state is in some doubt; see the notes after the results.", "structure": {"cell": {"a": 7.02, "b": 3.947, "c": 7.78, "beta": 107.17}, "sites": [["Tl", "1a", 0, 0, 0], ["Tl", "1e", 0.5, 0.5, 0], ["In", "1f", 0, 0.5, 0.5], ["U", "1g", 0.5, 0, 0.5], ["S", "2m", 0.22, 0, 0.6936], ["S", "2n", 0.2645, 0.5, 0.2969]], "relaxed_in": "r²SCAN+rVV10", "starting_structure": "a calculated one from the Alexandria database"}, "values": {"filled_shells": {"Tl 6s": {"electrons_per_atom": 1.9, "centre_eV": -5.68, "lower_mark_eV": -7.4, "upper_mark_eV": -2.3}, "Tl 6p": {"electrons_per_atom": 0.9, "centre_eV": null, "lower_mark_eV": null, "upper_mark_eV": -2.3}, "In 5s": {"electrons_per_atom": 1.0, "centre_eV": -6.6, "lower_mark_eV": -12.3, "upper_mark_eV": -1.4}, "In 5p": {"electrons_per_atom": 1.4, "centre_eV": null, "lower_mark_eV": null, "upper_mark_eV": -3.5}, "U 6d": {"electrons_per_atom": 2.1, "centre_eV": null, "lower_mark_eV": null, "upper_mark_eV": -1.9}, "U 5f": {"electrons_per_atom": 3.1, "centre_eV": -0.68, "lower_mark_eV": -3.1, "upper_mark_eV": -0.2}, "S 3p": {"electrons_per_atom": 4.5, "centre_eV": -3.74, "lower_mark_eV": -6.1, "upper_mark_eV": -2.4}}, "states_at_the_fermi_level_per_eV_per_atom": 0.24, "mean_states_per_eV_per_atom_in_ranges_from_the_fermi_level": {"−1.5 to 0 eV": 0.25, "−0.3 to 0 eV": 0.49, "0 to 0.3 eV": 0.29, "0 to 1.5 eV": 0.55}, "shares_at_the_fermi_level_percent": {"U 5f": 29, "In 5s": 20, "U 6d": 17, "Tl 6p": 14, "S 3p": 13, "In 5p": 1, "Tl 6s": 1, "the rest": 5}, "states_at_the_fermi_level_per_eV_per_atom_of_its_element": {"Tl 6s": 0.006, "Tl 6p": 0.13, "In 5s": 0.38, "In 5p": 0.017, "U 6d": 0.33, "U 5f": 0.56, "S 3p": 0.063}}, "ground_state": {"method": "r²SCAN+rVV10", "program": "our DFT code", "energy_above_hull_meV_per_atom": 63, "magnetic_order": "ferromagnetic"}, "notes_on_the_results": {"notes": ["Part of Tl 6p lies far down, among the s bands, which pull its lower mark down to −13.5 eV, and can pull its centre too, which comes out at −5.60 eV, so neither is given as a value.", "Part of In 5p lies far down, among the s bands, which pull its lower mark down to −13.8 eV, and can pull its centre too, which comes out at −7.10 eV, so neither is given as a value.", "Part of U 6d lies far down, among the s bands, which pull its lower mark down to −13.7 eV, and can pull its centre too, which comes out at −5.62 eV, so neither is given as a value.", "Energies are from the Fermi level, and states are counted down to −12 eV, or −17 for Tl 6s, Tl 6p, In 5s, In 5p, U 6d and S 3p. A shell may have gaps between its marks, so its centre is a mean and needn't be a level. Weight in a distant band can pull a mark far out, and the centre too.", "Within 1.5 eV of the Fermi level the density of states, per eV and atom and averaged over about 0.1 eV, is highest (1.00) at the upper end of that range. Unaveraged, it is under 0.002, as in a gap or a very light band, from about −1.53 to −0.88 eV.", "The remaining notes are on the crystal's structure and ground state.", "The crystal's relaxation moved far from the starting structure.", "Spin–orbit coupling takes the ground state's density of states at the Fermi level from 0.24 to 0.30 per eV per atom."]}, "run_times": {"this_property": ["Our DFT code, r²SCAN+rVV10 single point with density of states (8 atoms, 270 k-points, 1,530-point k-mesh for the density of states, spin-polarised): 6.6 min on 16 vCPUs (Intel Xeon)."]}}